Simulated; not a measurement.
{"formula": "FeCo", "space_group": "P4mm", "property": "Bader charges", "method": {"name": "r²SCAN, with Bader's analysis of the density", "program": "our DFT code", "known_error": "In our tests on over 100 crystals, our DFT code's and VASP's mean charges of an element differed by 0.01 e in the median, and by about 0.3 e at most, in perchlorates, where our DFT code's match a calculation with all the electrons."}, "notes": ["Sites are numbered by element in the order of the structure's list, and are given only where an element's atoms differ by 0.05 e or more.", "A Bader charge is not an oxidation state: in a salt it's usually smaller, and in an alloy it also counts how the atoms share the space.", "Our own script averages the atoms' charges, and gives any maximum of the density on a bond between two like atoms of a non-metal or metalloid to those atoms.", "Electrons between the atoms, as in an electride, count as an atom's unless the density has a maximum there.", "The remaining notes are on the crystal's structure and ground state.", "r²SCAN puts the magnetic metals Cr, Fe and Co too low in energy beside many of their compounds, so one that has been made can seem unstable, most of all where that element is among its competing phases.", "r²SCAN can give a metal moments that are too large, or that the real one lacks, and can choose the wrong order."], "values": {"mean_charges_e": {"Fe": 0.2, "Co": -0.2}, "charges_of_unlike_sites_e": {"Fe1": 0.14, "Fe2": 0.26, "Fe3": 0.26, "Fe4": 0.13, "Co1": -0.13, "Co2": -0.26, "Co3": -0.26, "Co4": -0.14}, "mean_basin_volumes_Å3": {"Fe": 11.1, "Co": 11.7}}, "structure": {"cell": {"a": 2.827, "c": 11.419}, "sites": [["Fe", "1a", 0, 0, 0], ["Fe", "1a", 0, 0, 0.2486], ["Fe", "1a", 0, 0, 0.4986], ["Fe", "1b", 0.5, 0.5, 0.8674], ["Co", "1a", 0, 0, 0.7463], ["Co", "1b", 0.5, 0.5, 0.1236], ["Co", "1b", 0.5, 0.5, 0.3722], ["Co", "1b", 0.5, 0.5, 0.6204]], "relaxed_in": "r²SCAN", "starting_structure": "a calculated one from the Alexandria database"}, "ground_state": {"method": "r²SCAN", "program": "our DFT code", "energy_above_hull_meV_per_atom": 45, "magnetic_order": "ferromagnetic"}, "notes_on_the_results": {"notes": ["The remaining notes are on the crystal's structure and ground state.", "The crystal lies 45 meV per atom above another structure of this formula, a measured one (COD 9004229) in space group Pm-3m."]}, "run_times": {"this_property": ["Our DFT code, r²SCAN single point with Bader charges (8 atoms, 972 k-points, spin-polarised): 2.4 min on 4 vCPUs (AMD EPYC)."]}}